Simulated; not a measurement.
{"formula": "CoSeO4·5H2O", "space_group": "P-1", "property": "effective masses", "method": {"name": "r²SCAN+U+rVV10 without spin–orbit coupling or phonons, as the bare bands' conductivity masses, averaged over each edge's carriers at 300 K", "program": "The DFT code and BoltzTraP2 26.3.1"}, "notes": ["A carrier's mass is the harmonic mean over directions.", "The distance to the next band is the least at one k-point, among the states within 0.1 eV of the edge.", "A density-of-states mass is that of one band with both spins which would hold as many carriers.", "The moments are held in their order, which a real crystal may have lost at 300 K. Another order, even of nearly the same energy, can halve or double a heavy mass.", "These masses can depend strongly on the U, and with the same U two codes differed by a quarter in one of our tests. Real carriers in such a crystal may hop as small polarons, which are left out.", "Coordinates of k are in the reciprocal axes of the conventional cell.", "The remaining notes are on the crystal's structure and ground state.", "In our tests on oxides, the gap in r²SCAN with a U missed measured ones by 0.5 eV on average, and was about as often too wide as too narrow.", "r²SCAN+U+rVV10 can choose the wrong magnetic order, or give one to a crystal that really has none."], "caution": "Some of these results are doubtful; see the notes after them.", "structure": {"cell": {"a": 6.16, "b": 6.263, "c": 10.449, "alpha": 76.25, "beta": 81.85, "gamma": 70.98}, "sites": [["Co", "1a", 0, 0, 0], ["Co", "1g", 0, 0.5, 0.5], ["H", "2i", 0.109, 0.1583, 0.709], ["H", "2i", 0.1052, 0.3138, 0.0949], ["H", "2i", 0.1681, 0.6217, 0.8865], ["H", "2i", 0.2244, 0.7889, 0.5108], ["H", "2i", 0.2694, 0.9393, 0.298], ["H", "2i", 0.2451, 0.6087, 0.6475], ["H", "2i", 0.3015, 0.1062, 0.3772], ["H", "2i", 0.3453, 0.1596, 0.6293], ["H", "2i", 0.3497, 0.1743, 0.8711], ["H", "2i", 0.4399, 0.898, 0.8945], ["Se", "2i", 0.3569, 0.5279, 0.2109], ["O", "2i", 0.0279, 0.7321, 0.9163], ["O", "2i", 0.1451, 0.6922, 0.5754], ["O", "2i", 0.1753, 0.7909, 0.1733], ["O", "2i", 0.1796, 0.1961, 0.6209], ["O", "2i", 0.2922, 0.4109, 0.3646], ["O", "2i", 0.3055, 0.0328, 0.9018], ["O", "2i", 0.3523, 0.3645, 0.1104], ["O", "2i", 0.3476, 0.9436, 0.3715], ["O", "2i", 0.3822, 0.4479, 0.7967]], "relaxed_in": "r²SCAN+U+rVV10 (U = 2.3 eV on Co)", "starting_structure": "a calculated one from the Materials Project"}, "values": {"electron_mass_mₑ": 0.77, "electron_masses_by_direction_mₑ": {"at 26° from the normal to the ac plane": 0.71, "at 20° from a": 0.77, "at 22° from c": 0.84}, "electron_density_of_states_mass_mₑ": 0.48, "effective_density_of_conduction_states_at_300_K_per_cm3": 8.3e+18, "conduction_bottom_at": "Γ", "distance_to_the_next_conduction_band_of_its_spin_eV": 0.34, "distance_to_the_conduction_bottom_of_the_other_spin_eV": 0.07, "hole_mass_mₑ": 23, "hole_masses_by_direction_mₑ": {"at 30° from the normal to the ab plane": 14, "at 13° from a": 26, "at 38° from b": 47}, "hole_density_of_states_mass_mₑ": 8.2, "effective_density_of_valence_states_at_300_K_per_cm3": 5.9e+20, "valence_top_at": "zone-boundary point k = (0.5, 0.5, 0.5)", "distance_to_the_next_valence_band_of_its_spin_eV": 0.0, "distance_to_the_valence_top_of_the_other_spin_eV": 0.35}, "ground_state": {"method": "r²SCAN+U+rVV10", "program": "dft", "energy_above_hull_meV_per_atom": 0, "magnetic_order": "ferromagnetic", "kind_of_order_is_decided_in_this_method": false}, "notes_on_the_results": {"notes": ["The remaining notes are on the crystal's structure and ground state.", "The magnetic order is undecided, since the lowest states are too close to rank with confidence."], "on_the_method": {"known_error": "We have no test on magnets or on bands as narrow as its holes', whose masses depend strongly on the functional and the U, and whose real carriers often hop as small polarons."}}, "run_times": {"this_property": ["r²SCAN+U+rVV10 single point with band energies, 5 runs (42 atoms, 108 k-points, spin-polarised): from 61 s (bands at 82 k-points) to 11 min (bands at 320 k-points) on 16 vCPUs, summing to 24 min.", "BoltzTraP2, band interpolation and Boltzmann transport (42 atoms, 9 bands, 332 irreducible k-points): 10 s on 4 vCPUs (AMD EPYC).", "Together these used 6.4 vCPU-hours."]}}